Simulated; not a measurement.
{"formula": "La6RuIn2", "space_group": "P-62m", "property": "magnetic moments under pressure", "method": {"name": "r²SCAN, from cells of slightly less and more volume with the shape and atoms relaxed, at 0 K", "program": "dft", "known_error": "In our tests of r²SCAN on three strongly magnetic metals, the net moment's fall with pressure was within 12% of the measured one in two of them, but three times too small in YFe₂, and in 29 crystals whose d ln m/d ln V was 1 or more, another meta-GGA found no magnetic order in half, and typically differed by a factor of two in the rest."}, "caution": "Some of these results are doubtful; see the notes after them.", "values": {"log_moment_slope_with_log_volume": null, "hydrostatic_bulk_modulus_GPa": null}, "structure": {"cell": {"a": 9.088, "c": 4.009}, "sites": [["La", "3f", 0.402, 0, 0], ["La", "3g", 0.7692, 0, 0.5], ["Ru", "1a", 0, 0, 0], ["In", "2d", "1/3", "2/3", 0.5]], "relaxed_in": "r²SCAN", "starting_structure": "a calculated one from the Alexandria database"}, "ground_state": {"method": "r²SCAN", "program": "dft", "energy_above_hull_meV_per_atom": 57, "magnetic_order": "ferromagnetic", "kind_of_order_is_decided_in_this_method": false}, "notes_on_the_results": {"notes": ["The atoms move on by up to 0.20 Å once they are relaxed more tightly, even with no strain, so the numbers that follow may be far off, and don't count as results. With 2% less and more volume (steps of 0.02 in ln V), and the shape and atoms relaxed, in the same magnetic order, the pressure changes by +0.79 and −0.78 GPa, which is a bulk modulus of 39.2 GPa. Each 1% of volume changes a by 0.33% and c by 0.34%. The integral of the spin density's size, which is 0.28 μB per atom, changes by −5.31% when squeezed and by +8.77% when stretched, so d ln m/d ln V is 3.52. The net moment changes by +0.034 and +0.524 μB per formula unit.", "Its elastic constants didn't settle whether the structure is mechanically stable, and these results are for it with its symmetry kept.", "The remaining notes are on the crystal's structure and ground state.", "The magnetic order is undecided, since the lowest states are too close to rank with confidence. DFT often gives a metal weak moments that the real one lacks, so this one's may not be real.", "In its magnetic order, a distortion shifts atoms by up to 0.03 Å, which is averaged out in the structure that is given."]}, "run_times": {"this_property": ["r²SCAN relaxation in a fixed cell, 8 runs (9 atoms, 288 k-points, spin-polarised): from 1.9 min (3 steps) to 6.5 min (10 steps) on 16 vCPUs, summing to 41 min."]}}